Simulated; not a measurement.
{"formula": "Li2MoO3(TeO3)", "space_group": "P2_1/c", "property": "an insulator's gap by self-consistent GW, with excitons in the screening", "method": {"name": "QSGW with the vertex, starting from the crystal as relaxed in r²SCAN", "program": "VASP 6.6.1; our DFT code", "as_run": ["QSGW with the vertex, by VASP on top of our DFT code's G₀W₀, on the structure that r²SCAN relaxed in our DFT code, without spin–orbit coupling or phonons. Starting from HSE06, the levels and orbitals are iterated in both G and the screening, first plainly and then with the attraction between electrons and holes in the screening."], "by_quantity": ["band gap, least direct gap: QSGW with the vertex"], "in_general": "Quasiparticle self-consistent GW, with a vertex that adds the attraction between electrons and holes to its screening, and so removes most of plain QSGW's excess. A like method missed measured gaps by 0.3 eV on average over 101 crystals (Großmann and colleagues, 2025). Spin–orbit coupling and phonons, which both narrow gaps, are left out. Our DFT code calculates the first step and VASP the further cycles. Our own scripts extrapolate the first step in plane waves and k-points, add the cycles' change, corrected for their coarse mesh, and interpolate onto denser bands.", "caveats": ["The vertex's step is from 3 k-points, with 100 filled bands and 33 empty ones. The numerical error is about ±0.43 eV, its largest part from the vertex's bands and cycles."]}, "notes": ["QSGW with the vertex, by VASP on top of our DFT code's G₀W₀, on the structure that r²SCAN relaxed in our DFT code, without spin–orbit coupling or phonons. Starting from HSE06, the levels and orbitals are iterated in both G and the screening, first plainly and then with the attraction between electrons and holes in the screening.", "The attraction between electrons and holes makes the electrons screen more strongly, and that is what narrows the gap."], "structure": {"cell": {"a": 5.378, "b": 13.071, "c": 8.437, "beta": 124.49}, "sites": [["Li", "4e", 0.0335, 0.0685, 0.2348], ["Li", "4e", 0.2606, 0.1458, 0.0169], ["Mo", "4e", 0.4736, 0.0892, 0.7545], ["Te", "4e", 0.1845, 0.7081, 0.9351], ["O", "4e", 0.1661, 0.055, 0.7675], ["O", "4e", 0.1943, 0.691, 0.71], ["O", "4e", 0.2179, 0.2495, 0.6908], ["O", "4e", 0.3025, 0.0209, 0.1627], ["O", "4e", 0.3107, 0.091, 0.5078], ["O", "4e", 0.3329, 0.6553, 0.4652]], "relaxed_in": "r²SCAN", "starting_structure": "a measured one from the Crystallography Open Database"}, "values": {"band_gap_by_QSGW_with_the_vertex_in_eV": 5.77, "least_direct_gap_by_QSGW_with_the_vertex_in_eV": 5.86}, "notes_on_the_results": {"notes": ["Band gap by QSGW with the vertex: 5.77 eV, indirect, from Γ to the zone-boundary point k = (0, 0, 0.5). The least direct gap is 5.86 eV, at Γ. Here k is in the reciprocal axes of the conventional cell.", "Between the two edge states HSE06 gives a gap of 4.26 eV, one step of GW from it gives 5.52, QSGW gives 6.03 and QSGW with the vertex gives 5.77.", "Spin–orbit coupling narrows r²SCAN's gap by 0.02 eV, which isn't included."], "on_the_method": {"uncertainty_of_the_calculation": {"band gap": "0.43 eV"}}}, "run_times": {"this_calculation": ["Our DFT code, G₀W₀@HSE06 quasiparticle energies with their ground state (40 atoms, 8 k-points, 1,254 bands, 100 eV screening cutoff): 4.3 min on 16 vCPUs (Intel Xeon).", "Our DFT code, G₀W₀@HSE06 quasiparticle energies with their ground state (40 atoms, 12 k-points, 1,254 bands, 100 eV screening cutoff): 3.8 min on 60 vCPUs (Intel Xeon).", "Our DFT code, G₀W₀@r²SCAN quasiparticle energies with their ground state, 2 runs (40 atoms, 2 k-points): 46 s (1,254 bands, 100 eV screening cutoff) and 99 s (1,338 bands, 105 eV screening cutoff) on 4 vCPUs (Intel Xeon).", "Our DFT code, G₀W₀@r²SCAN quasiparticle energies with their ground state (40 atoms, 2 k-points, 2,497 bands, 165 eV screening cutoff): 2.7 min on 16 vCPUs (Intel Xeon).", "Our DFT code, G₀W₀@r²SCAN quasiparticle energies with their ground state (40 atoms, 2 k-points, 4,798 bands, 260 eV screening cutoff): 1.7 min on 60 vCPUs (Intel Xeon).", "Our DFT code, r²SCAN single point with band energies (40 atoms, 20 k-points, bands at 6 k-points): 16 s on 16 vCPUs (Intel Xeon).", "Our DFT code, r²SCAN single point with band energies, 2 runs (40 atoms, 20 k-points): 16 s (bands at 2 k-points) and 24 s (bands at 1 k-point) on 4 vCPUs.", "Our DFT code, r²SCAN+SOC single point with band energies (40 atoms, 20 k-points, with a search for the band edges over many further k-points): 30 s on 16 vCPUs (AMD EPYC)."]}}